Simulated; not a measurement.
{"material": "amorphous SiO₂/largely crystalline HfO₂ with an oxide layer of 75% V and 25% La", "family": "dipole layers between amorphous silica and largely crystalline hafnia", "design": {"dopant": "La", "codopant": "V", "share": 75}, "added_cations_1e14_per_cm2": {"La": 1.81, "V": 5.44}, "method": "Learned potentials made this structure. NEP89 quenched the two films, and PET-MAD relaxed them, and then, with every mass set to 25 u, melted the middle of the stack at 5000 K, held it at 3200 K for 4.5 ps, cooled it to 1400 K in 9 ps and then to 100 K, and relaxed it. r²SCAN at 500 eV (PAW, Γ point, dipole correction) then relaxed it for up to 12 steps, towards 0.12 eV/Å. Atoms tagged 0 stayed where the potentials put them, and those tagged 2 moved as one body. The undoped stacks' and crystalline oxides' values were calculated beforehand in the DFT code, with the same PAW files. A threshold shift is the vacuum step of a blank, which is the same stack with a layer of HfO₂, less this stack's.", "check_against_measurements": "This method missed its check: for six elements, differences between mean shifts were 0.32 V off, where 0.25 was allowed and predicting no change gives 0.44. That supports a large change's direction, and not its size. The other quantities are unchecked. No measured shift was compared for V.", "limits": "There is no silicon channel, gate metal or fixed charge, and the layer was put at the interface by hand. The potentials have no explicit long-range electrostatics. PET-MAD's energies favour large dipoles more than r²SCAN's do, so it probably exaggerates differences between layers. The slab's free faces can set its gap. The melt's height is fixed by an assumed volume for each oxide, which the added thickness mostly repeats.", "note": "This is one small glass. Its step scatters from glass to glass by 0.6 to 1.2 V, depending on the layer, so only the mean of many is a prediction. A state's shares are as the DFT code divides it among the atoms, and another division would give other shares.", "zero_of_the_shifts": "The blank only adds HfO₂ to HfO₂, which should shift nothing, yet its vacuum step lies 0.26 ± 0.05 V from that of the stack with no layer, for an unknown cause. So the zero of these shifts is unsure by about that much, and those from the blank were mostly more negative than the measured ones.", "threshold_shift_of_all_cells_V": {"mean": -0.343, "standard_error": 0.073, "cells": 127, "mean_from_the_stack_with_no_layer": -0.077}, "r2SCAN": {"vacuum_step_hafnia_less_silica_eV": -0.85, "slab_gap_eV": 1.937, "highest_filled_state_shares": {"O": 0.95, "Si": 0.0, "Hf": 0.05, "V": 0.0, "La": 0.0}, "lowest_empty_state_shares": {"O": 0.24, "Si": 0.0, "Hf": 0.03, "V": 0.72, "La": 0.0}, "threshold_shift_V": 0.054, "largest_force_left_eV_per_angstrom": 0.098, "dopants": {"La": {"effective_coordination_number": 6.4, "oxygen_bond_angstrom": 2.472, "share_of_its_oxygens_on_Si": 0.18, "share_of_its_oxygens_on_Hf": 0.55}, "V": {"effective_coordination_number": 3.97, "oxygen_bond_angstrom": 1.726, "share_of_its_oxygens_on_Si": 0.12, "share_of_its_oxygens_on_Hf": 0.58}}, "Si_O_Si_bridges": 46, "oxygens_on_one_Si": 4, "O_O_bonds": 0}, "structure_from_the_learned_potentials": {"cell_angstrom": [10.5, 10.5, 30.0], "elements": "O Si O O Si O O O Si O O O Si Si O O Si O O Si Si Si O O O O O O O Si Si O O Si O Si Si O Si O O O O O O O Si O O Si O Si O Si O Si O O O Si O O O Si O O Si Si O O O O O O Hf O O Hf O Hf O Hf O O Hf O O O O O O Hf O O Hf Hf O O Hf O Hf O O O O O O Hf Hf Hf O Hf O Hf Hf O Hf O O O O Hf O O O Hf Hf O O Hf O O O Hf O O Hf O O O Hf O O O O O O V O O O O O O O La V O V V O O O V V O O O La O", "tags": "11101001111001111000000001101101110011010000100011111010011010010000101122212222121121212211212111112211211111222112112211221221122212111222122111111111111111111111111111", "positions_angstrom": [[1.314, 8.364, 12.731], [2.454, 9.446, 13.149], [5.977, 6.191, 9.203], [5.727, 4.44, 7.459], [5.068, 8.636, 11.559], [9.86, 3.636, 6.06], [4.069, 10.345, 7.798], [7.902, 7.199, 10.515], [1.206, 3.209, 10.988], [6.832, 3.847, 9.813], [2.461, 6.032, 13.131], [3.89, 1.062, 5.456], [5.192, 7.603, 6.244], [5.955, 1.047, 10.981], [1.059, 4.421, 9.912], [3.257, 5.72, 9.198], [1.649, 5.852, 9.38], [2.062, 2.992, 5.808], [9.553, 6.292, 6.218], [6.739, 4.906, 8.617], [4.602, 10.347, 6.253], [10.162, 10.208, 6.685], [0.714, 2.523, 7.996], [4.682, 3.587, 5.371], [3.867, 2.398, 7.714], [8.682, 7.93, 13.271], [2.747, 2.926, 11.336], [0.279, 1.008, 5.888], [8.894, 2.277, 9.311], [8.359, 8.49, 9.546], [3.622, 2.554, 6.095], [8.573, 9.358, 10.958], [4.766, 1.5, 12.017], [7.878, 8.116, 11.892], [6.201, 0.14, 6.42], [4.479, 6.776, 9.087], [1.284, 6.795, 12.276], [0.613, 1.788, 10.42], [4.22, 1.172, 8.74], [3.206, 0.809, 9.956], [7.399, 4.626, 5.484], [4.439, 8.884, 5.546], [8.222, 4.952, 7.931], [5.248, 6.187, 5.449], [5.631, 1.482, 9.438], [1.017, 6.368, 7.925], [5.783, 4.693, 5.867], [9.318, 7.638, 8.553], [10.372, 6.005, 12.56], [9.763, 4.494, 12.627], [3.906, 8.936, 12.628], [3.234, 1.399, 11.47], [2.397, 9.756, 14.719], [8.778, 4.847, 6.384], [5.811, 9.949, 10.959], [7.301, 9.563, 6.923], [8.658, 9.953, 6.144], [0.538, 3.519, 12.428], [1.426, 6.856, 10.644], [10.303, 7.266, 7.309], [7.33, 1.785, 11.365], [10.142, 0.188, 8.24], [4.367, 7.405, 7.614], [8.007, 2.978, 10.48], [7.586, 9.566, 8.526], [0.325, 8.695, 6.655], [10.347, 1.604, 9.007], [0.586, 2.57, 6.38], [8.789, 4.043, 11.415], [6.732, 8.081, 6.521], [2.359, 0.481, 12.49], [4.401, 7.837, 10.315], [8.77, 9.493, 22.614], [5.27, 6.77, 22.813], [1.771, 8.244, 24.199], [5.743, 8.327, 18.469], [3.512, 1.848, 24.623], [0.017, 0.408, 23.093], [5.263, 4.24, 22.617], [0.017, 5.656, 23.1], [0.026, 0.16, 21.035], [5.272, 8.243, 24.204], [7.473, 1.103, 17.268], [4.314, 5.21, 15.555], [7.018, 0.406, 23.1], [3.572, 8.222, 20.381], [7.016, 1.846, 24.628], [3.365, 3.163, 17.263], [0.02, 9.539, 24.566], [1.768, 6.769, 22.811], [6.962, 5.451, 20.917], [3.419, 1.287, 19.152], [1.767, 1.52, 22.807], [0.015, 2.718, 21.006], [8.764, 2.992, 24.204], [10.453, 6.65, 19.299], [5.296, 0.285, 19.116], [5.566, 5.331, 18.662], [5.242, 4.019, 17.013], [3.493, 5.285, 20.936], [1.764, 2.992, 24.2], [7.023, 9.539, 24.576], [1.55, 0.162, 19.102], [9.046, 2.542, 19.135], [3.52, 7.1, 24.623], [7.132, 0.142, 20.911], [3.457, 0.204, 20.898], [8.748, 4.041, 20.526], [1.803, 9.108, 20.439], [1.327, 3.476, 17.155], [0.016, 1.845, 24.624], [3.518, 5.657, 23.098], [8.769, 6.77, 22.812], [7.134, 1.422, 19.265], [1.854, 4.125, 20.479], [8.767, 1.523, 22.811], [7.058, 6.725, 19.237], [1.277, 8.025, 18.64], [3.522, 9.542, 24.575], [0.021, 7.097, 24.627], [1.345, 1.644, 16.321], [8.797, 9.232, 20.504], [5.275, 9.49, 22.618], [5.268, 1.519, 22.814], [0.039, 5.349, 20.962], [8.771, 8.243, 24.201], [7.017, 5.655, 23.101], [1.242, 5.036, 18.716], [3.771, 8.12, 16.658], [3.517, 0.406, 23.097], [7.008, 4.288, 24.578], [1.774, 9.491, 22.613], [1.646, 4.849, 15.64], [5.264, 2.994, 24.203], [9.11, 0.209, 19.141], [0.02, 8.052, 20.836], [5.243, 9.256, 20.479], [8.758, 4.242, 22.62], [7.022, 7.096, 24.629], [1.764, 4.241, 22.617], [5.257, 4.128, 20.378], [0.01, 4.288, 24.574], [3.513, 4.291, 24.575], [9.816, 9.038, 15.676], [7.184, 4.534, 16.312], [3.494, 0.06, 17.393], [7.322, 8.099, 15.745], [8.751, 7.896, 15.078], [9.324, 6.301, 15.797], [8.704, 5.402, 19.024], [1.397, 2.496, 19.037], [9.8, 3.749, 16.655], [8.956, 4.267, 14.012], [5.505, 10.061, 15.839], [5.545, 2.369, 15.742], [3.356, 1.412, 15.209], [10.446, 1.478, 19.758], [3.558, 2.885, 20.38], [4.754, 9.23, 17.228], [8.768, 4.668, 15.729], [5.558, 2.771, 18.669], [6.963, 8.094, 20.721], [3.142, 3.421, 13.996], [6.66, 0.973, 15.797], [2.937, 4.96, 14.544], [7.017, 2.93, 20.682], [7.629, 0.916, 14.539], [8.778, 7.87, 18.919], [1.233, 9.593, 16.852], [6.31, 7.975, 12.35]]}, "structure_after_r2SCAN": {"cell_angstrom": [10.5, 10.5, 30.0], "elements": "O Si O O Si O O O Si O O O Si Si O O Si O O Si Si Si O O O O O O O Si Si O O Si O Si Si O Si O O O O O O O Si O O Si O Si O Si O Si O O O Si O O O Si O O Si Si O O O O O O Hf O O Hf O Hf O Hf O O Hf O O O O O O Hf O O Hf Hf O O Hf O Hf O O O O O O Hf Hf Hf O Hf O Hf Hf O Hf O O O O Hf O O O Hf Hf O O Hf O O O Hf O O Hf O O O Hf O O O O O O V O O O O O O O La V O V V O O O V V O O O La O", "tags": "11101001111001111000000001101101110011010000100011111010011010010000101122212222121121212211212111112211211111222112112211221221122212111222122111111111111111111111111111", "positions_angstrom": [[1.273, 8.507, 12.597], [2.406, 9.568, 13.078], [5.977, 6.192, 9.199], [5.727, 4.44, 7.459], [5.033, 8.684, 11.535], [9.86, 3.636, 6.06], [4.069, 10.345, 7.798], [7.873, 7.202, 10.501], [1.218, 3.27, 10.942], [6.831, 3.853, 9.815], [2.563, 6.205, 12.825], [3.89, 1.062, 5.456], [5.192, 7.603, 6.244], [5.969, 1.084, 10.962], [1.032, 4.499, 9.9], [3.272, 5.706, 9.2], [1.667, 5.892, 9.345], [2.062, 2.992, 5.808], [9.553, 6.292, 6.218], [6.739, 4.906, 8.617], [4.602, 10.347, 6.253], [10.162, 10.208, 6.685], [0.714, 2.523, 7.996], [4.682, 3.587, 5.371], [3.867, 2.398, 7.714], [8.615, 7.913, 13.252], [2.779, 3.005, 11.197], [0.279, 1.008, 5.888], [8.887, 2.272, 9.28], [8.355, 8.488, 9.538], [3.622, 2.554, 6.095], [8.556, 9.359, 10.951], [4.772, 1.572, 11.981], [7.83, 8.128, 11.868], [6.201, 0.14, 6.42], [4.479, 6.776, 9.087], [1.308, 6.954, 12.097], [0.603, 1.838, 10.422], [4.22, 1.172, 8.74], [3.203, 0.809, 9.944], [7.399, 4.626, 5.484], [4.439, 8.884, 5.546], [8.222, 4.952, 7.931], [5.248, 6.187, 5.449], [5.636, 1.494, 9.418], [1.017, 6.368, 7.925], [5.783, 4.693, 5.867], [9.318, 7.638, 8.553], [10.423, 6.126, 12.364], [9.831, 4.618, 12.501], [3.863, 9.044, 12.578], [3.244, 1.485, 11.412], [2.312, 9.89, 14.635], [8.778, 4.847, 6.384], [5.802, 9.99, 10.955], [7.301, 9.563, 6.923], [8.658, 9.953, 6.144], [0.6, 3.619, 12.398], [1.436, 7.026, 10.48], [10.303, 7.266, 7.309], [7.348, 1.806, 11.343], [10.142, 0.188, 8.24], [4.367, 7.405, 7.614], [8.027, 2.994, 10.456], [7.586, 9.566, 8.526], [0.325, 8.695, 6.655], [10.347, 1.604, 9.007], [0.586, 2.57, 6.38], [8.849, 4.071, 11.34], [6.732, 8.081, 6.521], [2.352, 0.619, 12.451], [4.396, 7.862, 10.295], [8.959, 9.814, 22.201], [5.459, 7.091, 22.4], [1.96, 8.565, 23.786], [5.834, 8.632, 18.114], [3.701, 2.17, 24.209], [0.206, 0.729, 22.679], [5.452, 4.562, 22.203], [0.206, 5.978, 22.686], [0.19, 0.464, 20.642], [5.461, 8.564, 23.79], [7.693, 1.441, 16.887], [4.48, 5.465, 15.166], [7.207, 0.727, 22.687], [3.738, 8.523, 20.026], [7.205, 2.167, 24.215], [3.563, 3.329, 16.92], [0.209, 9.86, 24.153], [1.957, 7.091, 22.398], [7.151, 5.788, 20.496], [3.624, 1.594, 18.731], [1.956, 1.841, 22.394], [0.202, 3.03, 20.634], [8.953, 3.314, 23.79], [10.642, 6.972, 18.882], [5.484, 0.657, 18.756], [5.716, 5.66, 18.262], [5.404, 4.318, 16.636], [3.679, 5.597, 20.531], [1.954, 3.313, 23.787], [7.212, 9.861, 24.163], [1.72, 0.545, 18.758], [9.21, 2.812, 18.803], [3.709, 7.421, 24.209], [7.389, 0.476, 20.466], [3.64, 0.508, 20.491], [8.93, 4.359, 20.127], [1.992, 9.423, 20.043], [1.54, 3.765, 16.807], [0.206, 2.166, 24.211], [3.707, 5.978, 22.684], [8.958, 7.091, 22.399], [7.289, 1.783, 18.871], [2.042, 4.448, 20.087], [8.956, 1.844, 22.397], [7.23, 7.047, 18.814], [1.415, 8.409, 18.23], [3.711, 9.863, 24.161], [0.21, 7.418, 24.214], [1.49, 1.923, 16.016], [8.992, 9.55, 20.077], [5.464, 9.812, 22.204], [5.457, 1.84, 22.401], [0.227, 5.664, 20.541], [8.96, 8.565, 23.787], [7.206, 5.976, 22.688], [1.463, 5.372, 18.315], [4.208, 8.24, 16.008], [3.706, 0.727, 22.684], [7.197, 4.609, 24.164], [1.963, 9.812, 22.2], [1.78, 5.169, 15.324], [5.453, 3.315, 23.789], [9.473, 0.459, 18.634], [0.203, 8.353, 20.434], [5.399, 9.578, 20.065], [8.948, 4.564, 22.206], [7.211, 7.417, 24.215], [1.954, 4.562, 22.204], [5.435, 4.468, 19.978], [0.199, 4.609, 24.16], [3.702, 4.612, 24.161], [9.498, 9.38, 15.517], [7.372, 4.802, 16.118], [3.629, 0.106, 17.066], [7.198, 8.034, 15.74], [8.649, 8.042, 15.044], [9.522, 6.587, 15.73], [8.891, 5.708, 18.61], [1.568, 2.85, 18.674], [9.986, 3.95, 16.443], [9.036, 4.525, 13.905], [5.679, 10.45, 15.413], [5.729, 2.7, 15.343], [3.541, 1.539, 14.952], [10.661, 1.78, 19.388], [3.752, 3.203, 19.942], [4.954, 9.406, 16.735], [8.962, 4.939, 15.603], [5.765, 3.111, 18.277], [7.145, 8.432, 20.286], [3.238, 3.591, 13.767], [6.863, 1.327, 15.417], [3.075, 5.164, 14.228], [7.184, 3.269, 20.296], [7.858, 1.273, 14.178], [8.961, 8.191, 18.497], [0.962, 10.103, 16.614], [6.264, 8.006, 12.33]]}, "run_times": ["melt and quench of 2 cells with the learned potential PET-MAD, 64 runs (170 atoms): 3,049 to 9,246 s each on 4 vCPUs (AMD EPYC).", "r²SCAN relaxation, 128 runs (170 atoms): 120 to 1,245 s each on 16 vCPUs (AMD EPYC, Intel Xeon).", "HSE06 single point, 4 runs (170 atoms): 857 to 1,393 s each on 16 vCPUs (AMD EPYC, Intel Xeon)."]}